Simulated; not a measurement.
{"formula": "KRhCdH6", "space_group": "P312", "property": "spin–orbit splittings at the band edges", "method": {"name": "r²SCAN with spin–orbit coupling", "program": "dft", "known_error": "In our tests on 11 semiconductors with no atom heavier than tellurium, r²SCAN's split-off energies were typically 5% under the measured ones (in Carrier and Wei, arXiv:cond-mat/0403409), while its gaps are usually too narrow, and its spin splittings have had only one test against measurement (Sakano et al., arXiv:1205.3005)."}, "notes": ["The bands, and so the gap, were made self-consistent with spin–orbit coupling, with no atom moved.", "Coordinates of k are in the reciprocal axes of the conventional cell.", "The remaining notes are on the crystal's structure and ground state.", "The gap in r²SCAN is typically 20 to 30% too narrow, by our tests."], "structure": {"cell": {"a": 4.881, "c": 5.711}, "sites": [["K", "1a", 0, 0, 0], ["Rh", "1d", "1/3", "2/3", 0.5], ["Cd", "1f", "2/3", "1/3", 0.5], ["H", "6l", 0.0697, 0.3983, 0.3211]], "relaxed_in": "r²SCAN", "starting_structure": "a calculated one from the Alexandria database"}, "values": {"r²SCAN_gap_without_the_coupling_eV": 2.59, "r²SCAN_gap_with_the_coupling_eV": 2.53, "valence_top_at": "near k = (0, 0, 0.37)", "conduction_bottom_at": "near k = (0.33, 0.33, 0.42)", "valence_spin_splitting_meV": 93, "valence_spin_splitting_coefficient_α_eV_Å": 0.45, "conduction_spin_splitting_meV": 20}, "ground_state": {"method": "r²SCAN", "program": "dft", "energy_above_hull_meV_per_atom": 0, "magnetic_order": "none"}, "notes_on_the_results": {"notes": ["Without the coupling, neither edge is a threefold level that lies clear of the other bands, so no split-off energy is given.", "Spins at the valence edge: the band's two branches lie 93 meV apart. The edge lies 0.138 Å⁻¹ from A, where time reversal makes them meet, and 37 meV higher than the band there. Near A they part by 2αk, with a linear coefficient α of 0.45 eV Å along [0 0 1] and next to nothing across it. The spins keep mostly to one axis, along [0 0 1]. Their component along it makes up 100% of their squared length, with each direction of k weighted by its splitting squared. Rashba's pattern makes up 0% of the spins' squared length, with the same weights.", "Spins at the conduction edge: the band's two branches lie 20 meV apart, with their spins along [0 0 1]. The edge is a valley away from the k-points at which time reversal makes them meet, so it has no linear coefficient. Of such points the band comes nearest to the edge at L, 260 meV higher, near which its branches part by 2αk, with α of 0.07 eV Å along [2 1 0], 0.05 roughly along [0 1 0], and next to nothing at right angles to both."]}, "run_times": {"this_property": ["r²SCAN+SOC single point with band energies (9 atoms, 81 k-points, with a search for the band edges over many further k-points): 11 s on 16 vCPUs (Intel Xeon)."]}}